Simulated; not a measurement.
{"formula": "K4GeSe4", "space_group": "P-43n", "property": "doping limits", "method": {"name": "r²SCAN+rVV10 supercells of the charged native defects, at one k-point, corrected for their size, and set against HSE06's band edges", "program": "VASP 6.6.1, with our DFT code for the band edges and the permittivity, and pydefect 0.10.1 for the correction", "known_error": "Where two crystals' limits differed by 0.75 eV or more, the one with the lower value had reached the higher measured carrier density in 26 of 26 p-type pairs, mostly against three oxides, and 36 of 47 n-type ones, and in wide gaps the limits can be too hopeful by 0.7 eV or more."}, "notes": ["A limit is the Fermi level at which the first of these native defects costs nothing, and says nothing of whether a dopant dissolves or is shallow.", "The remaining notes are on the crystal's structure and ground state.", "The gap in r²SCAN+rVV10 is typically 20 to 30% too narrow, by our tests."], "caution": "Some of these results are doubtful; see the notes after them.", "values": {"host_band_gap_eV": 3.23, "p_type_limit_above_valence_band_eV": null, "n_type_limit_below_conduction_band_eV": 0.2, "growth_for_these_limits": "the best for each doping", "are_only_lower_bounds": true}, "structure": {"cell": {"a": 13.19}, "sites": [["K", "8e", 0.1498, 0.1498, 0.1498], ["K", "24i", 0.089, 0.3507, 0.8677], ["Ge", "2a", 0, 0, 0], ["Ge", "6c", 0.25, 0.5, 0], ["Se", "8e", 0.3969, 0.3969, 0.3969], ["Se", "24i", 0.0984, 0.3472, 0.614]], "relaxed_in": "r²SCAN+rVV10", "starting_structure": "a calculated one from the Materials Project"}, "ground_state": {"method": "r²SCAN+rVV10", "program": "our DFT code", "energy_above_hull_meV_per_atom": 0, "magnetic_order": "none"}, "notes_on_the_results": {"notes": ["The limits are from vacancies of K, Ge and Se; the vacancy of a whole GeSe₄ ion; interstitial K, Ge and Se; the antisites Se on K, Se on Ge, K on Se, Ge on K and Ge on Se. Net charges are in brackets, with any spin. With its electrons paired, each is taken at its usual charges, or, if it has none, at growing charges of both signs, up to one that is too great for it, and beyond 4 only as far as its ions' full charges lead. Unpaired electrons are tried where one of those states has a level for them. A listed state needn't be the defect's stable one anywhere in the gap, and at a high charge may include carriers that the host traps beside it. No molecular ion was calculated as an interstitial. The supercell has 72 atoms, and its images lie 13.2 Å apart. There, at one mean-value k-point, away from Γ, VASP relaxed 82 defect structures with PBEsol, and then, with r²SCAN+rVV10, each defect's best at each charge that it held. A relaxation stops, often at its first step in the second functional, once it is predicted to gain under 4 meV more in the first or 8 meV in the second, and that gain is counted. One that runs out of steps may have up to 50 meV left. The size correction (after Kumagai and Oba) uses a static permittivity of 6.6.", "Aligned by the mean electrostatic potential, HSE06's valence-band top lies 0.35 eV below r²SCAN+rVV10's, and its conduction-band bottom 0.26 eV above r²SCAN+rVV10's, whose gap is 2.62 eV with the supercell's settings. The chemical potentials are bounded by the crystal's competing phases, calculated in our DFT code with r²SCAN+rVV10 at 0 K. Any lower form of its own formula is ignored.", "p-type limit: not settled, since the whole cell rearranged around one form of interstitial Ge (4+), which might pin first. The structures that did settle put it at −0.18 eV or more, counted from the valence-band top into the gap. Only with the Fermi level at that value would the Se vacancy (2+) and Se on K (+) cost nothing. This is with chemical potentials, counted from the elements at 0 K, of −2.23 eV for K, −1.36 eV for Ge and −0.10 eV for Se, in equilibrium with solid K₂Se₃ from the Materials Project.", "In that growth, with the Fermi level at the valence-band top, the formation energies, in the order in which the donors would pin it, are 0.36 eV for the Se vacancy (2+), 0.18 eV for Se on K (+), 1.12 eV for Se on K (3+), 1.24 eV for Ge on K (3+), 0.92 eV for Ge on K (2+, spin 1/2), 0.93 eV for Se on Ge (2+), 1.41 eV for interstitial Ge (3+, spin 1/2), 0.99 eV for interstitial Ge (2+), 0.50 eV for interstitial K (+), 1.57 eV for K on Se (3+), 2.22 eV for interstitial Ge (4+), 0.76 eV for Se on Ge (+, spin 1/2), 3.06 eV for the GeSe₄ vacancy (4+), 0.83 eV for Ge on K (+), 1.72 eV for K on Se (2+, spin 1/2), 0.90 eV for the Se vacancy (+, spin 1/2), 3.44 eV for the GeSe₄ vacancy (3+, spin 1/2), 2.27 eV for K on Se (+) and 2.73 eV for interstitial Ge (+, spin 1/2). Where a defect costs more at a greater charge, by these energies it never takes that charge with the Fermi level in the gap. Around the Se vacancy (2+), its nearest Ge (at first 2.36 Å away) moves about 0.5 Å outwards.", "n-type limit: 0.20 eV, counted from the conduction-band bottom into the gap. With the Fermi level there, the K vacancy (−) costs nothing. This is in the growth that favours n-type doping most, with chemical potentials, counted from the elements at 0 K, of −1.34 eV for K, −0.57 eV for Ge and −1.20 eV for Se, in equilibrium with solid K₃GeSe₃ from the Materials Project and solid K₂Se from the Materials Project.", "In that growth, with the Fermi level at the conduction-band bottom, the formation energies, in the order in which the acceptors would pin it, are −0.20 eV for the K vacancy (−), 0.71 eV for the Ge vacancy (4−), 0.66 eV for the Ge vacancy (3−, spin 1/2), 1.82 eV for Se on K (3−), 1.29 eV for the Se vacancy (2−), 1.53 eV for Se on K (2−, spin 1/2), 1.65 eV for interstitial Se (2−), 0.95 eV for the Se vacancy (−, spin 1/2), 2.41 eV for Ge on Se (2−), 1.40 eV for Se on K (−), 1.87 eV for interstitial Se (−, spin 1/2), 1.91 eV for K on Se (−) and 2.16 eV for Ge on Se (−, spin 1/2). Where a defect costs more at a greater charge, by these energies it never takes that charge with the Fermi level in the gap. Around the K vacancy (−), its 6 nearest Se (at first 3.36 to 3.45 Å away) move about 0.1 Å outwards, and its nearest Ge (at first 3.42 Å away) moves about 0.05 Å inwards.", "HSE06 often falls short in a gap this wide. DD-RSH-CAM, a hybrid whose exact exchange follows the crystal's screening in r²SCAN, puts the band edges 4.4 eV apart, by our DFT code and without spin–orbit coupling. With its edges in place of HSE06's, the same defects would give an n-type limit of 0.71 eV. In our tests on four oxides and nitrides, published n-type limits lay within about 0.2 eV of DD-RSH-CAM's, and three p-type ones between the two hybrids'.", "Se on K (2+) and Ge on K (4+) are left out, since each doesn't hold that charge here, and takes electrons from the valence band or from distant atoms. K on Se (3−) and K on Se (2−) are left out, since each doesn't hold that charge here, and gives electrons to the conduction band or to distant atoms. Whether a defect holds a charge was tested only in PBEsol or r²SCAN, so a state that is left out might be held with the Fermi level between r²SCAN's band edge and HSE06's. The n-type limit lies beyond r²SCAN's own band edge, so such a state could pin the Fermi level sooner. A hole or an electron in a wide orbital that is made of a band's own states is taken to move with that band's edge from r²SCAN to HSE06. The formation energies above include that change, which is 0.53 eV for the Se vacancy (2−) and 0.26 eV for the Se vacancy (−, spin 1/2).", "A self-trapped electron in the perfect crystal, which isn't counted here, costs nothing with the Fermi level 0.49 eV below the conduction-band bottom, so by this method it pins the Fermi level there first."]}, "run_times": {"this_property": ["Our DFT code, r²SCAN single point (72 atoms, 4 k-points): 59 s on 4 vCPUs (Intel Xeon).", "Our DFT code, r²SCAN single point (72 atoms, 3×3×3 k-mesh): 55 s on 16 vCPUs (Intel Xeon).", "Our DFT code, r²SCAN single point with band energies, 4 runs (72 atoms): from 40 s (4 k-points, bands at 7 k-points) to 63 s (4 k-points, bands at 6 k-points) on 16 vCPUs (Intel Xeon), summing to 3.5 min.", "Our DFT code, HSE06 single point with band energies (72 atoms, 4 k-points, bands at 1 k-point): 46 min on 32 vCPUs (Intel Xeon).", "Our DFT code, r²SCAN DFPT Γ-point phonons, permittivity and Born charges with their ground state (72 atoms, 2×2×2 k-mesh, 4×4×4 k-mesh for the field's response in a reduced basis): 2.3 h on 32 vCPUs (Intel Xeon).", "pydefect, finite-size charge corrections, 114 runs: 2 to 7 s each on 4 vCPUs, summing to 6.4 min.", "Our DFT code, r²SCAN DFPT permittivity and Born charges with their ground state (72 atoms, 2×2×2 k-mesh, further k-points of its own for the field's response): 1.9 min on 16 vCPUs (AMD EPYC).", "Our DFT code, RPA@r²SCAN dielectric matrix at one q-point with its ground state (72 atoms, 1 k-point, 9,573 empty bands, 100 eV screening cutoff): 36 min on 32 vCPUs (Intel Xeon).", "Our DFT code, DD-RSH-CAM single point (72 atoms, 4 k-points): 26 min on 32 vCPUs (Intel Xeon).", "Our DFT code, DD-RSH-CAM's screened stand-in single point with band energies (72 atoms, 4 k-points, bands at 1 k-point): 8.8 min on 32 vCPUs (AMD EPYC).", "Its runs, timed or not, include those on the perfect crystal, and any on an element, but not those behind its hull of competing phases."]}}